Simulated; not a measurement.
{"material": "amorphous Al₅₀Ti₃₂Ta₁₈ oxide", "family": "amorphous high-κ oxides", "design": {"base": "Al", "second": "Ta", "second_percent": 18, "third": "Ti", "third_percent": 32, "fourth": null, "fourth_percent": 0, "nitrogen": 0}, "nominal_atomic_percent": {"Al": 17.61, "O": 64.79, "Ta": 6.34, "Ti": 11.27}, "method": "One cell of this glass, which learned potentials quenched from the melt and DFT then relaxed. One cell's values scatter about the glass's. Springs kept the hot anions from pairing. So fast a quench leaves more disorder than a real glass has, and the composition may really crystallise or unmix. VASP then calculated the cells in r²SCAN+rVV10 at one k-point, without spin. A cell counts as relaxed if no force is over 0.15 eV/Å. A learned potential proposes how the ions follow a strain or a field, and directions in which it slides are pinned. That can leave one cell's modulus a fifth too high. The moduli are Voigt's averages, an upper bound. Neighbours are counted within 1.32 times the cation's usual distance to its three nearest anions, and their means are over the cations. The mean bond length averages each kind of bond's median. The formation energy is from the elements' crystals and molecules, whose runs had their own cutoff and k-meshes, with no correction. The electrons' responses are plain r²SCAN's. The spectrum is of independent electrons on a finer mesh, with the empty bands raised by HSE06's shift. Tauc's line is fitted where α is 30,000 to 200,000 per cm, and no gap is given where it ends well below the cells' lowest transitions. The index is at 633 nm, from ε∞ in a finite field, with that spectrum's dispersion.", "check_against_measurements": {"summary": "Against measurements on dense films and bulk glasses of oxides and oxynitrides, this method's mean error, and its root-mean-square error in a change, were: density 1% low and 5% (45 cases); Young's modulus 18% low and 21% (29 cases); index 1% high and 3% (34 cases); dielectric constant κ 3% low and 37% (76 cases); Tauc gap 13% low and 23% (31 cases, and 1 with no value). Over amorphous materials of all sorts, they were 1% high and 2% for 50 bond lengths, and 1% high and 13% for 53 coordination numbers. No formation energy or thermal conductivity was compared.", "properties": {"density": {"bar": "met", "least_change_taken_as_resolved": "12%"}, "Young's modulus": {"bar": "missed, with an error in a change of 21% (23% among films), against a bar of 11% and 64% for predicting no change", "least_change_taken_as_resolved": "26%"}, "refractive index": {"bar": "missed, with an error in a change of 4.1% among films, against a bar of 3.5% and 19% for predicting no change", "least_change_taken_as_resolved": "7%"}, "dielectric constant κ": {"bar": "missed, with an error in a change of 37% (45% among films), against a bar of 15% and 90% for predicting no change", "least_change_taken_as_resolved": "57%"}, "Tauc gap": {"bar": "missed, with an error in a change of 23%, against a bar of 9% and 39% for predicting no change", "least_change_taken_as_resolved": "26%"}, "mean bond length": {"bar": "missed, with an error in a change of 2.7% among films, against a bar of 2% and 22% for predicting no change", "least_change_taken_as_resolved": "4%"}, "mean coordination number": {"bar": "missed, with an error in a change of 13% (15% among films), against a bar of 10% and 69% for predicting no change", "least_change_taken_as_resolved": "17%"}}}, "atoms_in_the_cell": {"Al": 17, "O": 65, "Ta": 7, "Ti": 11}, "density_g_per_cm3": 4.777, "youngs_modulus_gpa": 125.215, "mean_coordination": 5.257, "mean_bond_length_angstrom": 1.896, "formation_energy_ev_per_atom": -3.198, "bulk_modulus_gpa": 104.819, "shear_modulus_gpa": 48.126, "failures": [], "structure_from_the_learned_potential": {"cubic_cell_side_angstrom": 10.467, "positions_angstrom": {"Al": [[0.341, 7.05, 1.152], [5.727, 3.691, 8.971], [2.862, 2.275, 9.35], [6.83, 8.572, 10.256], [4.983, 1.699, 7.283], [8.472, 3.139, 7.611], [1.671, 3.421, 1.581], [1.915, 10.431, 7.766], [4.832, 7.965, 5.095], [7.774, 0.111, 7.975], [8.925, 6.117, 9.187], [5.832, 3.602, 1.911], [6.793, 5.643, 7.131], [0.456, 7.372, 4.149], [2.621, 8.825, 2.86], [0.657, 4.564, 7.106], [0.182, 2.279, 9.418]], "O": [[1.072, 8.985, 3.691], [8.494, 9.666, 6.695], [9.541, 8.417, 1.074], [10.067, 0.693, 10.366], [5.191, 8.89, 9.711], [3.35, 4.167, 4.214], [3.922, 7.875, 3.575], [3.757, 1.236, 10.42], [9.872, 7.668, 5.558], [7.536, 6.969, 4.143], [2.87, 9.328, 8.932], [6.314, 3.44, 3.706], [6.52, 2.852, 7.345], [5.588, 4.463, 0.209], [6.165, 9.084, 4.829], [2.082, 7.275, 1.859], [3.089, 0.073, 3.642], [2.678, 4.818, 1.827], [0.397, 9.573, 8.366], [4.902, 2.075, 5.524], [8.581, 1.585, 8.51], [7.687, 5.803, 1.864], [1.614, 3.093, 10.328], [9.263, 7.849, 8.808], [5.249, 5.256, 7.898], [8.448, 9.164, 3.633], [7.164, 7.298, 6.771], [4.412, 8.201, 6.835], [3.625, 0.492, 7.322], [2.139, 1.861, 5.289], [4.662, 2.395, 2.364], [10.233, 3.387, 8.029], [4.439, 7.053, 0.94], [0.401, 4.168, 5.416], [5.382, 5.361, 2.65], [7.91, 4.808, 8.307], [10.033, 6.725, 2.78], [1.822, 6.299, 4.282], [0.123, 3.634, 2.397], [6.468, 2.21, 9.888], [8.681, 4.346, 3.567], [2.883, 9.533, 1.236], [1.095, 7.873, 10.182], [5.364, 10.355, 2.219], [7.135, 6.817, 9.883], [7.135, 1.116, 4.41], [6.864, 8.252, 1.536], [7.552, 3.186, 1.494], [6.936, 4.804, 5.609], [2.407, 4.73, 7.226], [10.284, 5.993, 7.791], [1.885, 7.347, 6.98], [1.537, 1.494, 8.5], [6.039, 0.247, 7.69], [10.325, 1.336, 4.195], [1.249, 9.902, 6.18], [4.223, 2.865, 8.439], [8.617, 2.814, 5.835], [9.82, 5.709, 0.284], [2.309, 2.02, 2.444], [7.891, 9.883, 9.664], [4.393, 6.239, 5.395], [7.833, 0.589, 1.709], [9.394, 3.09, 0.057], [3.379, 6.687, 9.044]], "Ta": [[3.287, 5.903, 3.217], [3.562, 6.15, 7.206], [3.502, 2.372, 4.197], [3.029, 7.974, 10.371], [3.794, 0.739, 1.709], [8.058, 1.658, 0.192], [0.157, 7.907, 7.306]], "Ti": [[8.329, 7.704, 2.5], [9.92, 3.145, 4.396], [1.263, 0.274, 4.599], [7.813, 8.444, 5.531], [6.778, 2.727, 5.269], [4.583, 9.505, 8.078], [9.912, 9.356, 9.98], [6.002, 6.18, 0.845], [6.97, 10.32, 3.191], [7.072, 5.241, 3.815], [9.075, 4.362, 1.568]]}}, "structure_relaxed_by_dft": {"cubic_cell_side_angstrom": 10.459, "positions_angstrom": {"Al": [[0.339, 7.04, 1.142], [5.717, 3.692, 8.972], [2.853, 2.274, 9.329], [6.845, 8.558, 10.244], [4.984, 1.688, 7.282], [8.467, 3.14, 7.61], [1.681, 3.426, 1.572], [1.914, 10.422, 7.757], [4.823, 7.965, 5.09], [7.773, 0.119, 7.967], [8.912, 6.114, 9.186], [5.822, 3.604, 1.916], [6.792, 5.645, 7.13], [0.446, 7.36, 4.158], [2.612, 8.824, 2.849], [0.655, 4.564, 7.11], [0.176, 2.276, 9.406]], "O": [[1.063, 8.965, 3.686], [8.505, 9.669, 6.688], [9.535, 8.402, 1.065], [10.059, 0.699, 10.361], [5.213, 8.877, 9.694], [3.361, 4.171, 4.206], [3.912, 7.874, 3.57], [3.73, 1.216, 10.394], [9.852, 7.652, 5.555], [7.539, 6.959, 4.143], [2.869, 9.32, 8.922], [6.284, 3.455, 3.717], [6.529, 2.84, 7.338], [5.581, 4.466, 0.214], [6.163, 9.073, 4.826], [2.076, 7.27, 1.847], [3.063, 0.062, 3.626], [2.69, 4.818, 1.809], [0.403, 9.564, 8.372], [4.903, 2.085, 5.533], [8.578, 1.592, 8.516], [7.674, 5.794, 1.871], [1.613, 3.095, 10.313], [9.244, 7.851, 8.811], [5.252, 5.242, 7.888], [8.446, 9.156, 3.637], [7.158, 7.301, 6.775], [4.396, 8.186, 6.824], [3.626, 0.487, 7.319], [2.139, 1.849, 5.265], [4.663, 2.387, 2.359], [10.222, 3.393, 8.032], [4.433, 7.063, 0.956], [0.404, 4.183, 5.417], [5.372, 5.37, 2.643], [7.905, 4.804, 8.304], [10.024, 6.721, 2.775], [1.812, 6.291, 4.281], [0.142, 3.651, 2.398], [6.457, 2.218, 9.873], [8.673, 4.336, 3.571], [2.869, 9.521, 1.217], [1.092, 7.828, 10.143], [5.345, 10.344, 2.234], [7.143, 6.798, 9.889], [7.136, 1.131, 4.402], [6.872, 8.257, 1.534], [7.541, 3.185, 1.501], [6.947, 4.798, 5.619], [2.402, 4.707, 7.251], [10.268, 5.994, 7.792], [1.882, 7.32, 6.962], [1.528, 1.496, 8.48], [6.039, 0.238, 7.675], [10.307, 1.334, 4.175], [1.24, 9.888, 6.179], [4.226, 2.857, 8.434], [8.621, 2.814, 5.839], [9.805, 5.704, 0.29], [2.317, 2.024, 2.433], [7.892, 9.879, 9.652], [4.397, 6.231, 5.373], [7.83, 0.582, 1.711], [9.389, 3.096, 0.064], [3.395, 6.688, 9.024]], "Ta": [[3.283, 5.907, 3.217], [3.557, 6.135, 7.189], [3.52, 2.374, 4.194], [3.017, 7.96, 10.363], [3.772, 0.742, 1.705], [8.047, 1.67, 0.195], [0.154, 7.901, 7.307]], "Ti": [[8.324, 7.688, 2.505], [9.922, 3.146, 4.395], [1.247, 0.267, 4.59], [7.815, 8.442, 5.527], [6.781, 2.729, 5.282], [4.584, 9.489, 8.075], [9.901, 9.353, 9.97], [5.989, 6.18, 0.856], [6.965, 10.318, 3.183], [7.059, 5.232, 3.824], [9.072, 4.36, 1.575]]}}, "run_times": ["melt and quench on the learned potential PET-MAD-S 1.6 (with VASP's single points, to correct its pressure), 6 runs (99 to 102 atoms): 6,224 to 8,237 s each on 4 vCPUs (AMD EPYC).", "r²SCAN+rVV10 relaxation in VASP, 6 runs (99 to 102 atoms): 401 to 1,193 s each on 16 vCPUs (AMD EPYC, Intel Xeon).", "r²SCAN response to a field in VASP, 4 runs (99 to 102 atoms): 717 to 2,017 s each on 16 vCPUs (AMD EPYC, Intel Xeon).", "r²SCAN+rVV10 force constants in VASP, 4 runs (99 to 102 atoms): 424 to 1,186 s each on 16 vCPUs (AMD EPYC, Intel Xeon).", "r²SCAN+rVV10 elastic constants in VASP, 6 runs (99 to 102 atoms): 927 to 1,383 s each on 16 vCPUs (AMD EPYC, Intel Xeon).", "HSE06 levels in VASP, 4 runs (99 to 102 atoms): 149 to 311 s each on 16 vCPUs (AMD EPYC, Intel Xeon).", "r²SCAN optical spectrum in VASP, 4 runs (99 to 102 atoms): 432 to 705 s each on 16 vCPUs (AMD EPYC, Intel Xeon)."]}